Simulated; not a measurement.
{"formula": "CaPdZn2", "space_group": "Cmcm", "property": "relaxed structure and formation energy", "method": {"name": "r²SCAN", "program": "dft", "known_error": "On alloys and other crystals with few anions or none in our tests, it missed measured formation enthalpies by 0.05 eV per atom and volumes by 1.5% on average. Its competing phases and elements may have used any of our builds. Put on one zero, their energies agreed within 0.13 meV per atom in nine of ten, but about one magnetic run in fifty ended in another state."}, "notes": ["A learned potential took the relaxation's first steps, and DFT finished it. No distortion of lower symmetry was looked for, except any that an order of spins or orbitals brings, so the crystal may be unstable against one.", "The hull is built from a list of measured and predicted phases of these elements, in the same method. Most of those were relaxed by a learned potential and then loosely by DFT, which in a few left the potential's cell as it was.", "In our tests the cohesive energies of 22 transition metals missed by 0.4 eV per atom on average, and a compound carries its elements' errors in proportion.", "The states at the Fermi level are averaged over about 0.1 eV.", "The formation energy is relative to fcc Ca, fcc Pd (ferromagnetic in r²SCAN, unlike the real metal; the moments lower that metal by about 10 meV per Pd atom) and hcp Zn."], "structure": {"cell": {"a": 4.297, "b": 9.957, "c": 7.003}, "sites": [["Ca", "4c", 0, 0.0738, 0.25], ["Pd", "4c", 0, 0.7855, 0.25], ["Zn", "8f", 0, 0.362, 0.061]], "relaxed_in": "r²SCAN", "before_relaxation": {"source": "a calculated one from the Alexandria database", "space_group": "Cmcm", "cell": {"a": 4.428, "b": 10.029, "c": 6.944}, "sites": [["Ca", "4c", 0, 0.0787, 0.25], ["Pd", "4c", 0, 0.7891, 0.25], ["Zn", "8f", 0, 0.3659, 0.0601]]}}, "values": {"formation_energy_eV_per_atom": -0.514, "energy_above_hull_meV_per_atom": 24, "cohesive_energy_eV_per_atom": 2.8, "band_gap_eV": 0.0, "states_at_fermi_level_per_eV_per_atom": 0.47, "unenhanced_sommerfeld_coefficient_mJ_per_K2_per_mol_of_atoms": 1.11, "density_g_per_cm3": 6.15, "volume_Å3_per_atom": 18.73, "magnetic_order": "none", "dimensions_of_bonding": 3, "is_polar": false, "nearest_neighbours_Å": {"Pd–Zn": 2.63, "Ca–Pd": 2.87}, "neighbours": {"Ca": "3 Pd (1 at 2.87 and 2 at 3.01 Å) and 10 Zn (4 at 3.13, 2 at 3.16 and 4 at 3.29 Å)", "Pd": "6 Zn (2 at 2.63 and 4 at 2.64 Å) and 3 Ca (1 at 2.87 and 2 at 3.01 Å)", "Zn": "3 Pd (1 at 2.63 and 2 at 2.64 Å), 4 Zn (1 at 2.65, 1 at 2.88 and 2 at 3.21 Å) and 5 Ca (2 at 3.13, 1 at 3.16 and 2 at 3.29 Å)"}, "shortest_distances_of_other_pairs_Å": {"Ca–Ca": 3.8}, "lowest_mixture_of_other_formulas": [{"formula": "CaPd2Zn3", "space_group": "P6/mmm", "share_of_atoms": 0.5, "formation_energy_eV_per_atom": -0.596, "structure_is_by_analogy": true}, {"formula": "CaZn2", "space_group": "Imma", "share_of_atoms": 0.25, "formation_energy_eV_per_atom": -0.318, "structure_is_from": "the Materials Project"}, {"formula": "CaPdZn", "space_group": "Pnma", "share_of_atoms": 0.25, "formation_energy_eV_per_atom": -0.642, "structure_is_from": "the Materials Project"}], "energy_above_that_mixture_meV_per_atom": 24}, "notes_on_the_results": {"notes": ["Another structure of this formula, one built by analogy with a form of CaPdCd₂, in space group Pnma, lies 14 meV per atom below the crystal. That structure has a formation energy of −0.528 eV per atom and 19.0 Å³ per atom, and is listed with 16 atoms in its primitive cell. On its own mesh of k-points, that structure's gap is zero in r²SCAN.", "No lower state came from starting with parallel spins."]}, "run_times": {"relaxation_and_ground_state": ["The learned potential PET-MAD, first guess at the structure, which DFT may not use (8 atoms): 12 s on 4 vCPUs (AMD EPYC).", "r²SCAN single point, 5 runs (8 atoms): from 9 s (240 k-points, light settings) to 18 s (600 k-points) on 4 vCPUs (AMD EPYC), summing to 68 s.", "r²SCAN relaxation, 2 runs (8 atoms): 11 s (240 k-points, 6 steps) and 12 s (600 k-points, 4 steps) on 16 vCPUs (AMD EPYC).", "r²SCAN single point with band energies (8 atoms, 288 k-points, bands at 262 k-points): 12 s on 16 vCPUs (AMD EPYC).", "Together these used 15 vCPU-minutes."]}}